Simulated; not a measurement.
{"formula": "CaZn2Si2", "space_group": "P4/nmm", "property": "relaxed structure and formation energy", "method": {"name": "r²SCAN", "program": "dft", "known_error": "On alloys and other crystals with few anions or none in our tests, it missed measured formation enthalpies by 0.05 eV per atom and volumes by 1.5% on average. Its competing phases and elements may have used any of our builds. Put on one zero, their energies agreed within 0.13 meV per atom in nine of ten, but about one magnetic run in fifty ended in another state."}, "notes": ["A learned potential took the relaxation's first steps, and DFT finished it. No distortion of lower symmetry was looked for, except any that an order of spins or orbitals brings, so the crystal may be unstable against one.", "The hull is built from a list of measured and predicted phases of these elements, in the same method. Most of those were relaxed by a learned potential and then loosely by DFT, which in a few left the potential's cell as it was.", "The states at the Fermi level are averaged over about 0.1 eV.", "A label such as Zn1 counts that element's sites, in the structure's order.", "The formation energy is relative to fcc Ca, hcp Zn and diamond Si."], "structure": {"origin_choice": 2, "cell": {"a": 4.146, "c": 10.416}, "sites": [["Ca", "2c", 0.25, 0.25, 0.2493], ["Zn", "2a", 0.75, 0.25, 0], ["Zn", "2c", 0.25, 0.25, 0.6353], ["Si", "2b", 0.75, 0.25, 0.5], ["Si", "2c", 0.25, 0.25, 0.8633]], "relaxed_in": "r²SCAN", "before_relaxation": {"source": "a calculated one from the Open Quantum Materials Database", "space_group": "P4/nmm", "origin_choice": 2, "cell": {"a": 4.167, "c": 10.489}, "sites": [["Ca", "2c", 0.25, 0.25, 0.2492], ["Zn", "2a", 0.75, 0.25, 0], ["Zn", "2c", 0.25, 0.25, 0.6354], ["Si", "2b", 0.75, 0.25, 0.5], ["Si", "2c", 0.25, 0.25, 0.8632]]}}, "values": {"formation_energy_eV_per_atom": -0.299, "energy_above_hull_meV_per_atom": 48, "cohesive_energy_eV_per_atom": 3.17, "band_gap_eV": 0.0, "states_at_fermi_level_per_eV_per_atom": 0.16, "unenhanced_sommerfeld_coefficient_mJ_per_K2_per_mol_of_atoms": 0.39, "density_g_per_cm3": 4.21, "volume_Å3_per_atom": 17.91, "magnetic_order": "none", "dimensions_of_bonding": 3, "is_polar": false, "nearest_neighbours_Å": {"Zn–Si": 2.38, "Ca–Si": 3.16}, "neighbours": {"Ca": "8 Si (4 at 3.16 and 4 at 3.33 Å) and 8 Zn (4 at 3.17 and 4 at 3.32 Å)", "Zn1": "4 Si at 2.51 Å, 4 Zn at 2.93 Å and 4 Ca at 3.32 Å", "Zn2": "5 Si (1 at 2.38 and 4 at 2.51 Å) and 4 Ca at 3.17 Å", "Si1": "4 Zn at 2.51 Å, 4 Si at 2.93 Å and 4 Ca at 3.33 Å [distorted cuboctahedron]", "Si2": "5 Zn (1 at 2.38 and 4 at 2.51 Å) and 4 Ca at 3.16 Å"}, "lowest_mixture_of_other_formulas": [{"formula": "Ca2Zn5Si3", "space_group": "P4mm", "share_of_atoms": 0.727, "formation_energy_eV_per_atom": -0.361, "structure_is_by_analogy": true}, {"formula": "Ca3Zn2Si4", "space_group": "P-62m", "share_of_atoms": 0.164, "formation_energy_eV_per_atom": -0.519, "structure_is_from": "our own calculations"}, {"formula": "Si", "share_of_atoms": 0.109}], "energy_above_that_mixture_meV_per_atom": 48}, "notes_on_the_results": {"notes": ["Another structure of this formula, one from the Materials Project in space group I4/mmm, lies 38 meV per atom below the crystal. That structure has a formation energy of −0.337 eV per atom and 17.9 Å³ per atom, and is listed with 5 atoms in its primitive cell. On its own mesh of k-points, that structure's gap is zero in r²SCAN. The Materials Project or the COD lists a sample in that space group.", "No lower state came from starting with parallel spins.", "Its electrons could fill whole bands, but these overlap the next by at least 0.76 eV."]}, "run_times": {"relaxation_and_ground_state": ["The learned potential PET-MAD, first guess at the structure, which DFT may not use (10 atoms): 12 s on 4 vCPUs (Intel Xeon).", "r²SCAN single point, 5 runs (10 atoms): from 10 s (64 k-points, spin-polarised) to 17 s (486 k-points) on 4 vCPUs (Intel Xeon), summing to 65 s.", "r²SCAN relaxation (10 atoms, 256 k-points, 5 steps): 10 s on 16 vCPUs (Intel Xeon).", "r²SCAN single point with band energies (10 atoms, 256 k-points, bands at 126 k-points): 9 s on 16 vCPUs (Intel Xeon).", "Together these used 10 vCPU-minutes."]}}